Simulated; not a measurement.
{"material": "amorphous SiO₂/largely crystalline HfO₂ with an oxide layer of Sn, at 10.9×10¹⁴ cations/cm²", "family": "thinner and thicker dipole layers between amorphous silica and largely crystalline hafnia", "design": {"dopant": "Sn", "codopant": null, "share": 50, "cations": 12}, "added_cations_1e14_per_cm2": {"Sn": 10.88}, "method": "Learned potentials made this structure. NEP89 quenched the two films, and PET-MAD relaxed them, and then, with every mass set to 25 u, melted the middle of the stack at 5000 K, held it at 3200 K for 4.5 ps, cooled it to 1400 K in 9 ps and then to 100 K, and relaxed it. r²SCAN at 500 eV (PAW, Γ point, dipole correction) then relaxed it for up to 12 steps, towards 0.12 eV/Å. Atoms tagged 0 stayed where the potentials put them, and those tagged 2 moved as one body. The undoped stacks' and crystalline oxides' values were calculated beforehand in the DFT code, with the same PAW files. A threshold shift is the vacuum step of a blank, which is the same stack with a layer of HfO₂, less this stack's. The blank's layer has as many cations as this one. What HSE06 adds to the blank is taken from a blank with eight. No cell was tested for whether bonds still join the silica to the hafnia.", "check_against_measurements": "At this dose the method failed its check. With La, Al and Y, mean shifts from the blank were 0.37 V off, where predicting no shift gives 0.29, though the three came out in the measured order. From the stack with no layer, which wasn't the check's zero, they were 0.20 V off. The measured values were interpolated or scaled from other doses, and the other elements and quantities are unchecked at this one. No measured shift was compared for Sn.", "limits": "There is no silicon channel, gate metal or fixed charge, and the layer was put at the interface by hand. The potentials have no explicit long-range electrostatics. PET-MAD's energies favour large dipoles more than r²SCAN's do, so it probably exaggerates differences between layers. The slab's free faces can set its gap. The melt's height is fixed by an assumed volume for each oxide, which the added thickness mostly repeats.", "note": "This is one small glass. Its step scatters from glass to glass by 0.6 to 1.2 V, depending on the layer, so only the mean of many is a prediction. A state's shares are as the DFT code divides it among the atoms, and another division would give other shares.", "zero_of_the_shifts": "The blank only adds HfO₂ to HfO₂, which should shift nothing, yet its vacuum step lies 0.41 ± 0.05 V from that of the stack with no layer, for an unknown cause. So the zero of these shifts is unsure by about that much, and those from the blank were mostly more negative than the measured ones.", "threshold_shift_of_all_cells_V": {"mean": 0.073, "standard_error": 0.07, "cells": 122, "mean_from_the_stack_with_no_layer": 0.473}, "r2SCAN": {"vacuum_step_hafnia_less_silica_eV": -1.548, "slab_gap_eV": 2.494, "highest_filled_state_shares": {"Si": 0.0, "O": 0.96, "Hf": 0.02, "Sn": 0.02}, "lowest_empty_state_shares": {"Si": 0.02, "O": 0.61, "Hf": 0.02, "Sn": 0.35}, "threshold_shift_V": 0.502, "largest_force_left_eV_per_angstrom": 0.092, "dopants": {"Sn": {"effective_coordination_number": 4.99, "oxygen_bond_angstrom": 2.027, "share_of_its_oxygens_on_Si": 0.35, "share_of_its_oxygens_on_Hf": 0.32}}, "Si_O_Si_bridges": 41, "oxygens_on_one_Si": 14, "O_O_bonds": 0}, "structure_from_the_learned_potentials": {"cell_angstrom": [10.5, 10.5, 31.0], "elements": "Si O O Si Si Si Si O O Si Si O Si O O O O O O Si O O Si O O O O Si O Si O Si O O O O O O Si O O O Si O Si O Si Si O Si O Si Si O O Si O O O O O O O Si O Si O O O O O O O O O Hf Hf Hf O O O Hf O Hf O Hf O Hf Hf Hf O O O Hf O O Hf Hf O O Hf Hf O O O Hf O O Hf O O Hf O O O O O Hf Hf O O Hf O O Hf O O Hf Hf O O O O O O O O O O O Hf O O O Sn O O O O O O Sn O Sn O O O Sn Sn O Sn O O Sn O O Sn O Sn Sn Sn O O O O O Sn O O O", "tags": "000110000011010101110110011001011111011101001111100011011110010010101010121212222212222122112112112121211122111211212122112212222111211211211122111111111111111111111111111111111111", "positions_angstrom": [[0.76, 0.581, 6.086], [4.452, 4.374, 8.251], [8.65, 3.185, 6.974], [4.78, 2.956, 14.833], [9.41, 4.819, 10.719], [4.683, 7.5, 6.785], [5.706, 1.906, 6.178], [0.191, 9.733, 6.792], [2.17, 0.05, 5.433], [8.631, 1.666, 6.385], [6.99, 6.81, 10.943], [4.275, 7.32, 10.65], [9.533, 9.768, 7.935], [0.663, 2.143, 12.859], [4.379, 6.017, 6.172], [0.323, 5.342, 11.301], [1.183, 1.844, 7.011], [2.39, 0.117, 13.56], [9.101, 3.487, 11.586], [8.404, 0.302, 13.332], [5.341, 3.475, 5.913], [5.613, 10.283, 9.811], [9.68, 2.89, 12.963], [3.704, 10.429, 7.688], [3.813, 7.754, 8.141], [4.826, 10.178, 12.31], [8.441, 6.066, 11.052], [9.352, 4.511, 7.578], [2.787, 3.875, 6.275], [0.951, 0.515, 12.85], [4.206, 8.718, 5.794], [0.958, 0.78, 16.721], [10.267, 9.922, 9.338], [10.135, 4.008, 14.043], [10.004, 10.318, 13.243], [0.306, 8.094, 11.076], [7.197, 1.58, 5.635], [6.747, 8.356, 11.39], [3.581, 3.462, 9.372], [6.083, 5.886, 11.982], [8.646, 0.603, 7.628], [4.252, 1.961, 13.658], [1.56, 3.396, 7.222], [2.054, 3.38, 8.767], [3.159, 7.689, 9.567], [2.606, 4.62, 13.619], [1.124, 6.7, 11.108], [4.066, 0.321, 13.625], [2.366, 9.097, 9.757], [7.62, 7.162, 7.934], [9.89, 1.242, 5.392], [4.726, 0.668, 8.718], [6.134, 9.88, 11.361], [5.653, 9.962, 17.571], [8.622, 8.436, 7.93], [0.904, 9.439, 10.353], [6.875, 6.79, 9.325], [3.977, 1.874, 9.578], [7.442, 8.24, 18.261], [9.582, 4.357, 9.174], [0.354, 4.46, 6.943], [1.969, 6.566, 9.72], [4.675, 0.869, 5.458], [4.265, 4.461, 6.627], [1.169, 0.184, 11.304], [3.661, 10.243, 6.063], [3.693, 4.205, 10.802], [8.454, 5.859, 7.349], [5.972, 2.336, 15.778], [5.608, 1.663, 7.795], [7.457, 0.164, 11.979], [6.298, 7.531, 7.046], [4.846, 5.047, 21.947], [6.533, 1.503, 25.606], [2.391, 6.538, 19.863], [5.095, 1.502, 24.08], [6.115, 1.515, 20.352], [10.35, 4.998, 24.076], [6.207, 10.251, 23.793], [8.978, 4.996, 25.544], [3.681, 6.758, 23.6], [10.345, 1.502, 24.077], [4.78, 10.287, 14.961], [5.093, 8.504, 24.085], [3.679, 10.255, 23.597], [7.68, 10.251, 25.178], [8.94, 3.242, 23.592], [3.722, 6.816, 21.473], [7.683, 6.75, 25.178], [7.684, 3.247, 25.176], [8.072, 6.063, 13.963], [7.308, 10.439, 19.925], [3.722, 8.507, 25.558], [0.967, 4.99, 20.396], [7.581, 4.917, 21.693], [8.933, 6.752, 23.593], [3.438, 10.229, 21.508], [8.667, 10.185, 21.427], [1.281, 8.502, 25.605], [10.101, 4.965, 21.957], [2.43, 6.752, 25.182], [8.784, 3.194, 21.451], [6.216, 3.25, 23.784], [10.054, 1.474, 21.862], [10.015, 8.481, 21.915], [3.443, 3.272, 21.538], [0.967, 3.25, 23.785], [6.539, 4.998, 25.605], [0.83, 1.474, 20.08], [4.894, 3.324, 20.133], [7.856, 5.854, 19.402], [2.432, 3.25, 25.179], [3.108, 5.226, 17.454], [2.284, 8.497, 21.596], [0.96, 6.752, 23.792], [4.784, 8.554, 21.934], [0.958, 10.253, 23.791], [8.749, 6.68, 21.378], [2.428, 10.253, 25.182], [8.974, 8.502, 25.548], [2.306, 4.967, 21.84], [6.143, 8.72, 19.572], [3.723, 1.502, 25.554], [3.688, 3.248, 23.596], [6.206, 4.934, 20.212], [6.208, 6.753, 23.794], [1.287, 4.999, 25.605], [10.344, 8.503, 24.078], [5.099, 4.999, 24.081], [10.279, 3.306, 20.048], [5.395, 4.25, 14.14], [2.234, 10.298, 19.702], [8.93, 10.253, 23.591], [7.564, 8.3, 21.169], [4.817, 1.512, 21.971], [6.534, 8.501, 25.608], [2.396, 0.009, 16.717], [0.367, 7.303, 14.443], [1.281, 1.505, 25.606], [7.533, 1.566, 21.787], [0.845, 8.529, 20.197], [2.296, 1.555, 21.552], [3.727, 5.001, 25.55], [8.973, 1.497, 25.55], [9.607, 5.646, 15.111], [3.489, 3.158, 15.883], [4.515, 1.746, 18.222], [1.034, 5.179, 15.766], [5.819, 4.403, 18.007], [0.836, 1.814, 15.473], [8.321, 4.658, 16.648], [7.628, 6.478, 17.482], [10.349, 10.128, 16.366], [4.04, 5.781, 11.909], [9.386, 7.034, 16.591], [10.325, 6.708, 20.084], [6.144, 6.696, 16.171], [6.15, 6.056, 14.312], [2.893, 7.064, 17.929], [8.555, 1.916, 13.562], [6.476, 0.304, 16.008], [2.347, 3.463, 19.64], [4.804, 10.394, 20.019], [7.281, 3.117, 17.43], [2.466, 7.672, 16.0], [2.218, 6.793, 12.316], [2.271, 6.46, 14.398], [0.764, 1.575, 18.094], [3.859, 3.567, 18.096], [1.634, 3.459, 14.887], [3.749, 10.383, 18.124], [4.289, 6.715, 13.756], [4.066, 8.427, 18.639], [10.171, 10.208, 20.029], [7.675, 10.113, 14.588], [7.445, 3.034, 19.636], [0.439, 8.299, 16.262], [1.139, 8.11, 18.157], [5.287, 6.725, 20.053], [7.855, 1.295, 17.174]]}, "structure_after_r2SCAN": {"cell_angstrom": [10.5, 10.5, 31.0], "elements": "Si O O Si Si Si Si O O Si Si O Si O O O O O O Si O O Si O O O O Si O Si O Si O O O O O O Si O O O Si O Si O Si Si O Si O Si Si O O Si O O O O O O O Si O Si O O O O O O O O O Hf Hf Hf O O O Hf O Hf O Hf O Hf Hf Hf O O O Hf O O Hf Hf O O Hf Hf O O O Hf O O Hf O O Hf O O O O O Hf Hf O O Hf O O Hf O O Hf Hf O O O O O O O O O O O Hf O O O Sn O O O O O O Sn O Sn O O O Sn Sn O Sn O O Sn O O Sn O Sn Sn Sn O O O O O Sn O O O", "tags": "000110000011010101110110011001011111011101001111100011011110010010101010121212222212222122112112112121211122111211212122112212222111211211211122111111111111111111111111111111111111", "positions_angstrom": [[0.76, 0.581, 6.086], [4.452, 4.374, 8.251], [8.65, 3.185, 6.974], [4.731, 2.831, 14.736], [9.396, 4.786, 10.718], [4.683, 7.5, 6.785], [5.706, 1.906, 6.178], [0.191, 9.733, 6.792], [2.17, 0.05, 5.433], [8.631, 1.666, 6.385], [6.993, 6.777, 10.929], [4.253, 7.334, 10.644], [9.533, 9.768, 7.935], [0.621, 2.072, 12.787], [4.379, 6.017, 6.172], [0.307, 5.298, 11.315], [1.183, 1.844, 7.011], [2.332, 0.021, 13.539], [9.06, 3.44, 11.55], [8.363, 0.227, 13.286], [5.341, 3.475, 5.913], [5.6, 10.258, 9.796], [9.636, 2.809, 12.907], [3.704, 10.429, 7.688], [3.813, 7.754, 8.141], [4.774, 10.061, 12.272], [8.436, 6.034, 11.058], [9.352, 4.511, 7.578], [2.787, 3.875, 6.275], [0.912, 0.444, 12.816], [4.206, 8.718, 5.794], [0.848, 0.668, 16.592], [10.233, 9.921, 9.349], [10.097, 3.912, 13.994], [9.958, 10.242, 13.18], [0.276, 8.04, 11.035], [7.197, 1.58, 5.635], [6.742, 8.314, 11.381], [3.581, 3.451, 9.361], [6.064, 5.85, 11.942], [8.646, 0.603, 7.628], [4.206, 1.842, 13.562], [1.56, 3.396, 7.222], [2.054, 3.38, 8.767], [3.136, 7.664, 9.548], [2.51, 4.522, 13.541], [1.104, 6.653, 11.095], [4.004, 0.209, 13.571], [2.317, 9.052, 9.702], [7.62, 7.162, 7.934], [9.89, 1.242, 5.392], [4.726, 0.668, 8.718], [6.097, 9.824, 11.332], [5.563, 9.874, 17.493], [8.622, 8.436, 7.93], [0.874, 9.391, 10.328], [6.88, 6.768, 9.318], [3.979, 1.868, 9.576], [7.326, 8.129, 18.138], [9.582, 4.357, 9.174], [0.354, 4.46, 6.943], [1.974, 6.512, 9.721], [4.675, 0.869, 5.458], [4.265, 4.461, 6.627], [1.173, 0.117, 11.283], [3.661, 10.243, 6.063], [3.7, 4.179, 10.798], [8.454, 5.859, 7.349], [5.927, 2.219, 15.68], [5.608, 1.663, 7.795], [7.404, 0.129, 11.946], [6.298, 7.531, 7.046], [4.694, 4.932, 21.784], [6.369, 1.382, 25.45], [2.308, 6.368, 19.679], [4.931, 1.381, 23.924], [5.99, 1.406, 20.229], [10.186, 4.876, 23.92], [6.043, 10.13, 23.637], [8.814, 4.875, 25.388], [3.517, 6.636, 23.444], [10.181, 1.38, 23.921], [4.711, 10.186, 14.914], [4.928, 8.382, 23.929], [3.515, 10.134, 23.441], [7.516, 10.129, 25.022], [8.775, 3.121, 23.436], [3.589, 6.704, 21.313], [7.519, 6.629, 25.022], [7.519, 3.126, 25.02], [8.041, 5.891, 13.91], [7.167, 10.323, 19.801], [3.557, 8.386, 25.402], [0.839, 4.874, 20.231], [7.426, 4.787, 21.572], [8.769, 6.631, 23.437], [3.294, 10.121, 21.358], [8.518, 10.062, 21.289], [1.117, 8.381, 25.449], [9.947, 4.847, 21.792], [2.266, 6.631, 25.026], [8.657, 3.08, 21.305], [6.052, 3.129, 23.628], [9.902, 1.338, 21.707], [9.876, 8.367, 21.758], [3.308, 3.175, 21.376], [0.802, 3.128, 23.629], [6.374, 4.877, 25.449], [0.663, 1.316, 19.929], [4.79, 3.208, 19.994], [7.768, 5.741, 19.307], [2.268, 3.129, 25.023], [3.303, 5.227, 17.154], [2.148, 8.363, 21.416], [0.795, 6.631, 23.636], [4.636, 8.445, 21.767], [0.793, 10.132, 23.635], [8.617, 6.557, 21.229], [2.264, 10.132, 25.026], [8.809, 8.381, 25.392], [2.142, 4.837, 21.699], [6.006, 8.616, 19.426], [3.559, 1.381, 25.398], [3.524, 3.127, 23.44], [6.083, 4.825, 20.085], [6.044, 6.632, 23.638], [1.122, 4.878, 25.449], [10.18, 8.382, 23.922], [4.935, 4.878, 23.925], [10.184, 3.174, 19.916], [5.35, 4.12, 14.042], [2.092, 10.184, 19.554], [8.765, 10.132, 23.435], [7.427, 8.177, 21.033], [4.66, 1.394, 21.823], [6.369, 8.38, 25.452], [2.281, -0.105, 16.6], [0.298, 7.138, 14.363], [1.116, 1.384, 25.45], [7.386, 1.455, 21.663], [0.7, 8.419, 20.042], [2.152, 1.475, 21.353], [3.563, 4.88, 25.394], [8.809, 1.376, 25.394], [9.559, 5.512, 15.082], [3.424, 3.021, 15.766], [4.395, 1.659, 18.075], [0.988, 5.032, 15.764], [5.774, 4.266, 17.892], [0.756, 1.703, 15.35], [8.309, 4.527, 16.603], [7.568, 6.364, 17.397], [10.247, 10.016, 16.218], [4.019, 5.775, 11.852], [9.32, 6.931, 16.52], [10.217, 6.595, 19.939], [6.125, 6.569, 16.064], [6.122, 5.909, 14.228], [2.806, 6.961, 17.793], [8.52, 1.838, 13.52], [6.416, 0.188, 15.937], [2.282, 3.458, 19.414], [4.665, 10.307, 19.886], [7.232, 2.989, 17.334], [2.394, 7.612, 15.873], [2.193, 6.769, 12.304], [2.228, 6.332, 14.351], [0.621, 1.47, 17.951], [3.786, 3.503, 17.935], [1.569, 3.35, 14.794], [3.644, 10.3, 17.992], [4.253, 6.588, 13.736], [3.942, 8.344, 18.516], [10.012, 10.078, 19.87], [7.634, 10.017, 14.53], [7.358, 2.91, 19.512], [0.357, 8.198, 16.133], [1.032, 7.98, 18.022], [5.173, 6.61, 19.906], [7.81, 1.174, 17.083]]}, "run_times": ["melt and quench of 2 cells with the learned potential PET-MAD, 64 runs (180 atoms): 2,368 to 6,278 s each on 4 vCPUs (AMD EPYC, Intel Xeon).", "r²SCAN relaxation, 126 runs (180 atoms): 95 to 953 s each on 16 vCPUs (AMD EPYC, Intel Xeon).", "HSE06 single point, 4 runs (180 atoms): 495 to 912 s each on 16 vCPUs (AMD EPYC, Intel Xeon)."]}